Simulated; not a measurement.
{"subject": "Diffusion of Cu in place of Co, with one Co vacancy, along the Σ5 (310)[001] symmetric tilt boundary of CoSi2 (fluorite)", "series": ["Vacancies, alone or with a guest, diffusing along the Σ5 (310)[001] symmetric tilt boundary of CoSi2 (fluorite), in which the moving element changes", "Diffusion of Cu in place of Co, with one Co vacancy, along grain boundaries of CoSi2 (fluorite), in which the boundary changes"], "method": "Plane-wave PAW r²SCAN, at a cutoff of 510 eV, with no spin–orbit coupling, zero-point energy, tunnelling or entropy. The periodic cell has 174 sites and one defect, 8.4 Å from its images. Its size is fixed, as are the atoms at its second boundary, 12.4 Å away. The perfect crystal's cell has 96 sites, and meshes that are about as dense. A learned potential proposed the defect's forms and the hops between them, some of several atoms at once, within about 4.5 Å of the boundary. An optimiser of ours then relaxed on r²SCAN's forces the forms that might be lowest, and the forms and saddles of the lowest routes, aiming at 0.03 eV/Å, on 4 k-points and with a Gaussian smearing of 0.25 eV. Those runs had no spin. It passed by those of the host's hops that the potential, corrected by the case's DFT results, put about 0.3 eV or more under their route's top. For some lesser hop it found only a path that stays under the route's top, and no saddle. Hops in which atoms pass from site to site in a ring round the cell, or that take an antisite about half its width from the rest of the defect, were left out. Each relaxed hop was traced from end to end, in steps that move no atom by more than about 1 Å, so a short one may have no points but its ends and its top. No frequencies were calculated. Each energy is a single point on 26 k-points, with a search for lower electronic states, extrapolated from a smearing of 0.15 eV. There the program solves a few k-points and interpolates to the rest, and the search's trials take a coarser mesh. The other methods are such single points on r²SCAN's deciding structures, on 26 k-points, scaled to their own volume of CoSi2: PBEsol (390 eV, lengths × 0.9993) and RPBE (390 eV, lengths × 1.0144). Lengths, charges and moments are r²SCAN's. A route is a chain of hops that carries Cu on without end, at least partly along the named direction, and its migration barrier is its highest point over that defect's lowest form. A guest and its vacancy or extra atom travel together, within about half the cell's width, so routes on which they part are left out. Of the host's atoms only Co was sent from site to site, so forms and routes with antisites weren't sought, though any that turned up count. They could raise or lower the barrier. Each migration barrier counts from the lowest state in its own cell, so where the boundary binds the mover it can have a higher one than the crystal and still carry more.", "known_errors": "In random cases without a gap, a second search, twice as hard and on another potential, changed the easiest direction's value by 0.03 eV on average (2% of the mean value), and by over 0.1 eV in 4 of 32, and the other direction's by 0.02 eV on average (1% of the mean value), and by over 0.1 eV in 3 of 32. In tests, mostly of metals' grain boundaries, a new search in a cell of about twice the area changed the easiest direction's value by 0.15 eV on average (8% of the mean value), and by over 0.1 eV in 7 of 12, and the other direction's by 0.13 eV on average (6% of the mean value), and by over 0.1 eV in 3 of 11. One ordered boundary or interface at 0 K isn't a real one, which is more disordered and has many routes. ", "lab_check": "Too few measurements could be compared to pass or fail our migration barriers in conducting compounds. The mean error of r²SCAN was 1.56 eV for 3 loosely measured activation energies of guests in films of TiN (205% of their size, with all of ours too high). Such measurements disagree widely, and a film may have open gaps between its grains.", "clean_boundary": {"method": "r²SCAN", "crystal": "fluorite", "sigma": 5, "disorientation_deg": 36.87, "energy_J_m2": 1.29, "excess_volume_A": 0.22, "roomiest_hole_radius_A": 2.49, "roomiest_hole_radius_in_the_bulk_A": 2.3, "repeat_in_coincidence_cells": 2, "found_by": "A search of 6,984 trials on interatomic potentials, ranked by the learned PET-MAD, varied the grains' slide, the boundary's number of atoms and its repeat, at the crystal's composition. r²SCAN relaxed the lowest candidates, and this is the lowest of those that ended soundly, or the simplest that ties with it. Another form lies within 3% of its energy."}, "doubts": ["At the boundary a lone Co vacancy's lowest form has antisites in r²SCAN. Those weren't sought systematically beside the guest, so the pair may be only metastable, and its values don't compare with that vacancy's.", "Some of these results are doubtful; see the notes after them."], "in_the_perfect_crystal": [{"defect": "Cu in place of Co, with one Co vacancy", "searched": {"PET-MAD": {"starts": 108, "forms": 39, "paths": 265}, "r²SCAN": {"forms": 9, "paths": 7, "further_tops_looked_at": 4}}, "forms": [{"form": "A", "Cu": {"neighbours_A": {"Si": [2.36, 2.36, 2.37, 2.37, 2.38, 2.38, 2.38, 2.38]}, "next_atom_beyond_those_A": 3.75, "Voronoi_volume_A3": 11.6, "from_the_nearest_Co_site_A": 0.0, "Bader_charge_e": -0.87}, "emptiest_Co_site_before_it_was_emptied": {"neighbours_A": {"Si": [2.3, 2.3, 2.3, 2.3, 2.3, 2.3, 2.3, 2.3]}, "next_atom_beyond_those_A": 3.76, "Voronoi_volume_A3": 10.6}, "nearest_atom_to_that_site_now_A": 2.26, "Cu_to_that_A": 6.51, "over_the_lowest_form_eV": {"r²SCAN": 0.0}}, {"form": "B", "Cu": {"neighbours_A": {"Si": [2.37, 2.37, 2.37, 2.38, 2.38, 2.38, 2.38, 2.38]}, "next_atom_beyond_those_A": 3.71, "Voronoi_volume_A3": 11.7, "from_the_nearest_Co_site_A": 0.0, "Bader_charge_e": -0.78}, "emptiest_Co_site_before_it_was_emptied": {"neighbours_A": {"Si": [2.3, 2.3, 2.3, 2.3, 2.3, 2.3, 2.3, 2.3]}, "next_atom_beyond_those_A": 3.76, "Voronoi_volume_A3": 10.6}, "nearest_atom_to_that_site_now_A": 2.17, "Cu_to_that_A": 3.75, "over_the_lowest_form_eV": {"r²SCAN": 0.05}}, {"form": "C", "Cu": {"neighbours_A": {"Si": [2.38, 2.38, 2.45, 2.45, 2.46, 2.46, 2.46, 2.46], "Co": [2.5, 2.5, 2.56, 2.56]}, "next_atom_beyond_those_A": 4.37, "Voronoi_volume_A3": 10.8, "from_the_nearest_Co_site_A": 2.65, "Bader_charge_e": -0.01}, "emptiest_Co_site_before_it_was_emptied": {"neighbours_A": {"Si": [2.3, 2.3, 2.3, 2.3, 2.3, 2.3, 2.3, 2.3]}, "next_atom_beyond_those_A": 3.76, "Voronoi_volume_A3": 10.6}, "nearest_atom_to_that_site_now_A": 2.26, "Cu_to_that_A": 2.65, "over_the_lowest_form_eV": {"r²SCAN": 1.72}}, {"form": "D", "Cu": {"neighbours_A": {"Si": [2.31, 2.34, 2.35, 2.35, 2.36, 2.39, 2.39], "Co": [2.4]}, "next_atom_beyond_those_A": 3.67, "Voronoi_volume_A3": 11.4, "from_the_nearest_Co_site_A": 0.04, "Bader_charge_e": -0.75, "moment_muB": 0.0}, "antisites": ["Co on Si, 2.3 Å from the empty site", "Si on Co, 3.8 Å from the empty site"], "element_of_the_empty_site": "Co", "emptiest_Co_site_before_it_was_emptied": {"neighbours_A": {"Si": [2.3, 2.3, 2.3, 2.3, 2.3, 2.3, 2.3, 2.3]}, "next_atom_beyond_those_A": 3.76, "Voronoi_volume_A3": 10.6}, "nearest_atom_to_that_site_now_A": 0.09, "Cu_to_that_A": 3.8, "host_atoms_well_off_their_sites": 2, "over_the_lowest_form_eV": {"r²SCAN": 2.29}}], "main_hops": [{"hop": 1, "between_forms": ["B", "C"], "atoms_that_move_A": [["Cu", 2.65]], "Cu_at_the_top": {"neighbours_A": {"Si": [2.19, 2.19, 2.22, 2.22]}, "next_atom_beyond_those_A": 2.68, "Voronoi_volume_A3": 13.6, "Bader_charge_e": -0.44}, "top_over_its_two_ends_eV": {"r²SCAN": [2.12, 0.44]}, "top_over_the_lowest_form_eV": {"r²SCAN": 2.17}}, {"hop": 2, "between_forms": ["D", "D"], "atoms_that_move_A": [["Si", 1.87], ["Si", 1.87]], "Si_at_the_top": {"neighbours_A": {"Co": [2.17], "Si": [2.33, 2.33, 2.51, 2.55, 2.6, 2.72]}, "next_atom_beyond_those_A": 3.04, "Voronoi_volume_A3": 14.0, "Bader_charge_e": -0.02}, "top_over_its_two_ends_eV": {"r²SCAN": [0.39, 0.39]}, "top_over_the_lowest_form_eV": {"r²SCAN": 2.68}}], "lowest_route_in_any_direction": {"hops_in_a_repeat": 11, "repeat_A": 3.76, "highest_hop": 2, "migration_barrier_eV": {"r²SCAN": 2.68, "PBEsol": 2.51, "RPBE": 2.15}}}], "at_the_boundary": [{"defect": "Cu in place of Co, with one Co vacancy", "searched": {"PET-MAD": {"starts": 686, "forms": 604, "paths": 558}, "r²SCAN": {"forms": 67, "paths": 32, "further_tops_looked_at": 25}}, "forms": [{"form": "A", "Cu": {"height_A": 0.56, "neighbours_A": {"Si": [2.26, 2.4, 2.44, 2.57, 2.66], "Co": [2.37, 2.69, 3.0]}, "next_atom_beyond_those_A": 3.43, "Voronoi_volume_A3": 15.5, "from_the_nearest_Co_site_A": 2.3, "Bader_charge_e": -0.08}, "antisites": ["Si on Co, 2.3 Å from the empty site", "Si on Co, 4.0 Å from the empty site"], "atoms_between_sites": ["Co", "Cu", "Si", "Si", "Si"], "element_of_the_empty_site": "Si", "emptiest_Co_site_before_it_was_emptied": {"height_A": 0.45, "neighbours_A": {"Si": [2.23, 2.28, 2.3, 2.33, 2.34, 2.37], "Co": [2.64]}, "next_atom_beyond_those_A": 2.96, "Voronoi_volume_A3": 12.8}, "nearest_atom_to_that_site_now_A": 1.63, "Cu_to_that_A": 3.65, "host_atoms_well_off_their_sites": 4, "over_the_lowest_form_eV": {"r²SCAN": 0.0}}, {"form": "B", "Cu": {"height_A": 0.35, "neighbours_A": {"Si": [2.45, 2.5, 2.63, 2.63, 2.7, 2.78, 2.97, 3.02, 3.14], "Co": [2.51, 2.69, 2.7, 2.7]}, "next_atom_beyond_those_A": 3.55, "Voronoi_volume_A3": 14.0, "from_the_nearest_Co_site_A": 2.4, "Bader_charge_e": 0.11}, "antisites": ["Si on Co, 4.2 Å from the empty site"], "atoms_between_sites": ["Co", "Cu", "Si"], "element_of_the_empty_site": "Co", "emptiest_Co_site_before_it_was_emptied": {"height_A": 0.45, "neighbours_A": {"Si": [2.23, 2.28, 2.3, 2.33, 2.34, 2.37], "Co": [2.64]}, "next_atom_beyond_those_A": 2.96, "Voronoi_volume_A3": 12.8}, "nearest_atom_to_that_site_now_A": 1.67, "Cu_to_that_A": 3.96, "host_atoms_well_off_their_sites": 1, "over_the_lowest_form_eV": {"r²SCAN": 0.58}}, {"form": "C", "Cu": {"height_A": 0.13, "neighbours_A": {"Si": [2.4, 2.42, 2.43, 2.51, 2.56], "Co": [2.51, 2.55, 2.57, 2.63]}, "next_atom_beyond_those_A": 2.96, "Voronoi_volume_A3": 13.6, "from_the_nearest_Co_site_A": 2.38, "Bader_charge_e": -0.02}, "antisites": ["Cu on Si, 4.3 Å from the empty site", "Si on Co, 4.2 Å from the empty site"], "element_of_the_empty_site": "Co", "emptiest_Co_site_before_it_was_emptied": {"height_A": 0.45, "neighbours_A": {"Si": [2.23, 2.28, 2.3, 2.33, 2.34, 2.37], "Co": [2.64]}, "next_atom_beyond_those_A": 2.96, "Voronoi_volume_A3": 12.8}, "nearest_atom_to_that_site_now_A": 2.11, "Cu_to_that_A": 4.23, "host_atoms_well_off_their_sites": 1, "over_the_lowest_form_eV": {"r²SCAN": 0.75}}, {"form": "D", "Cu": {"height_A": 0.14, "neighbours_A": {"Si": [2.41, 2.43, 2.46, 2.52], "Co": [2.44, 2.55]}, "next_atom_beyond_those_A": 2.86, "Voronoi_volume_A3": 14.5, "from_the_nearest_Co_site_A": 2.3, "Bader_charge_e": 0.08, "moment_muB": -0.0}, "antisites": ["Si on Co, 2.3 Å from the empty site", "Si on Co, 4.0 Å from the empty site"], "atoms_between_sites": ["Co", "Cu"], "element_of_the_empty_site": "Si", "emptiest_Co_site_before_it_was_emptied": {"height_A": 0.45, "neighbours_A": {"Si": [2.23, 2.28, 2.3, 2.33, 2.34, 2.37], "Co": [2.64]}, "next_atom_beyond_those_A": 2.96, "Voronoi_volume_A3": 12.8}, "nearest_atom_to_that_site_now_A": 1.7, "Cu_to_that_A": 3.93, "host_atoms_well_off_their_sites": 3, "over_the_lowest_form_eV": {"r²SCAN": 0.97}}, {"form": "E", "Cu": {"height_A": 0.57, "neighbours_A": {"Si": [2.34, 2.41, 2.42, 2.46, 2.51, 2.53], "Co": [2.55, 2.76]}, "next_atom_beyond_those_A": 3.1, "Voronoi_volume_A3": 14.0, "from_the_nearest_Co_site_A": 0.23, "Bader_charge_e": -0.12}, "emptiest_Co_site_before_it_was_emptied": {"height_A": 0.03, "neighbours_A": {"Si": [2.31, 2.33, 2.38, 2.46, 2.47, 2.52, 2.55, 2.59, 2.62]}, "next_atom_beyond_those_A": 3.59, "Voronoi_volume_A3": 12.7}, "nearest_atom_to_that_site_now_A": 2.1, "Cu_to_that_A": 4.09, "over_the_lowest_form_eV": {"r²SCAN": 2.42}}, {"form": "F", "Cu": {"height_A": 1.32, "neighbours_A": {"Si": [2.24, 2.31, 2.34, 2.38, 2.4, 2.5, 2.57], "Co": [2.45, 2.5, 2.55, 2.61]}, "next_atom_beyond_those_A": 3.4, "Voronoi_volume_A3": 11.2, "from_the_nearest_Co_site_A": 2.45, "Bader_charge_e": -0.22}, "emptiest_Co_site_before_it_was_emptied": {"height_A": 0.45, "neighbours_A": {"Si": [2.23, 2.28, 2.3, 2.33, 2.34, 2.37], "Co": [2.64]}, "next_atom_beyond_those_A": 2.96, "Voronoi_volume_A3": 12.8}, "nearest_atom_to_that_site_now_A": 1.76, "Cu_to_that_A": 3.81, "over_the_lowest_form_eV": {"r²SCAN": 2.65}}, {"form": "G", "Cu": {"height_A": 0.02, "neighbours_A": {"Si": [2.41, 2.43, 2.5, 2.53, 2.58, 2.6, 2.61, 2.61, 2.71, 3.12]}, "next_atom_beyond_those_A": 3.87, "Voronoi_volume_A3": 13.8, "from_the_nearest_Co_site_A": 0.05, "Bader_charge_e": -0.25}, "emptiest_Co_site_before_it_was_emptied": {"height_A": 1.12, "neighbours_A": {"Si": [2.18, 2.29, 2.32, 2.33, 2.34, 2.35, 2.38], "Co": [2.64]}, "next_atom_beyond_those_A": 3.4, "Voronoi_volume_A3": 11.1}, "nearest_atom_to_that_site_now_A": 1.48, "Cu_to_that_A": 4.07, "over_the_lowest_form_eV": {"r²SCAN": 2.84}}, {"form": "H", "Cu": {"height_A": 0.24, "neighbours_A": {"Si": [2.36, 2.37, 2.39, 2.58, 2.64, 2.7, 2.7, 2.88, 3.03], "Co": [2.58, 2.67, 2.68]}, "next_atom_beyond_those_A": 3.35, "Voronoi_volume_A3": 13.4, "from_the_nearest_Co_site_A": 2.66, "Bader_charge_e": 0.12}, "emptiest_Co_site_before_it_was_emptied": {"height_A": 0.45, "neighbours_A": {"Si": [2.23, 2.28, 2.3, 2.33, 2.34, 2.37], "Co": [2.64]}, "next_atom_beyond_those_A": 2.96, "Voronoi_volume_A3": 12.8}, "nearest_atom_to_that_site_now_A": 1.99, "Cu_to_that_A": 3.32, "over_the_lowest_form_eV": {"r²SCAN": 3.03}}, {"form": "I", "Cu": {"height_A": 0.12, "neighbours_A": {"Si": [2.41, 2.44, 2.47, 2.52, 2.54, 2.58, 2.61, 2.69, 2.9], "Co": [3.09]}, "next_atom_beyond_those_A": 3.42, "Voronoi_volume_A3": 14.0, "from_the_nearest_Co_site_A": 0.13, "Bader_charge_e": -0.2}, "emptiest_Co_site_before_it_was_emptied": {"height_A": 1.12, "neighbours_A": {"Si": [2.18, 2.29, 2.32, 2.33, 2.34, 2.35, 2.38], "Co": [2.64]}, "next_atom_beyond_those_A": 3.4, "Voronoi_volume_A3": 11.1}, "nearest_atom_to_that_site_now_A": 1.87, "Cu_to_that_A": 4.16, "host_atoms_well_off_their_sites": 1, "over_the_lowest_form_eV": {"r²SCAN": 4.35}}], "main_hops": [{"hop": 1, "between_forms": ["C", "F"], "atoms_that_move_A": [["Cu", 2.62], ["Si", 2.52]], "Cu_at_the_top": {"height_A": 0.2, "neighbours_A": {"Si": [2.21, 2.22, 2.27]}, "next_atom_beyond_those_A": 2.52, "Voronoi_volume_A3": 13.9, "Bader_charge_e": -0.28}, "top_over_its_two_ends_eV": {"r²SCAN": [2.5, 0.59]}, "top_over_the_lowest_form_eV": {"r²SCAN": 3.25}}, {"hop": 2, "between_forms": ["D", "B"], "atoms_that_move_A": [["Co", 3.37], ["Co", 2.7], ["Si", 1.76]], "Co_at_the_top": {"height_A": 1.34, "neighbours_A": {"Co": [2.14], "Si": [2.15, 2.16]}, "next_atom_beyond_those_A": 2.4, "Voronoi_volume_A3": 11.4, "Bader_charge_e": -0.85, "moment_muB": 0.35}, "top_over_its_two_ends_eV": {"r²SCAN": [2.79, 3.18]}, "top_over_the_lowest_form_eV": {"r²SCAN": 3.76}}, {"hop": 3, "between_forms": ["one that isn't listed", "one that isn't listed"], "atoms_that_move_A": [["Co", 3.29]], "Co_at_the_top": {"height_A": 1.97, "neighbours_A": {"Si": [2.13, 2.15, 2.18, 2.36]}, "next_atom_beyond_those_A": 2.77, "Voronoi_volume_A3": 14.1, "Bader_charge_e": -0.55, "moment_muB": 0.89}, "top_over_the_lowest_form_eV": {"r²SCAN": 3.78}}, {"hop": 4, "between_forms": ["H", "E"], "atoms_that_move_A": [["Cu", 3.46]], "Cu_at_the_top": {"height_A": 0.09, "neighbours_A": {"Si": [2.17, 2.17, 2.18, 2.2]}, "next_atom_beyond_those_A": 2.7, "Voronoi_volume_A3": 15.6, "Bader_charge_e": -0.63}, "top_over_its_two_ends_eV": {"r²SCAN": [1.23, 1.85]}, "top_over_the_lowest_form_eV": {"r²SCAN": 4.26}}, {"hop": 5, "between_forms": ["one that isn't listed", "one that isn't listed"], "atoms_that_move_A": [["Co", 2.49]], "Co_at_the_top": {"height_A": 3.71, "neighbours_A": {"Si": [2.13, 2.17, 2.22, 2.26]}, "next_atom_beyond_those_A": 2.71, "Voronoi_volume_A3": 13.7, "moment_muB": 0.46}, "top_over_the_lowest_form_eV": {"r²SCAN": 4.99}}, {"hop": 6, "between_forms": ["G", "I"], "atoms_that_move_A": [["Co", 2.25]], "Co_at_the_top": {"height_A": 2.33, "neighbours_A": {"Si": [2.17, 2.18, 2.2, 2.24, 2.37]}, "next_atom_beyond_those_A": 2.77, "Voronoi_volume_A3": 13.0, "Bader_charge_e": -0.72}, "top_over_its_two_ends_eV": {"r²SCAN": [2.2, 0.69]}, "top_over_the_lowest_form_eV": {"r²SCAN": 5.04}}], "lowest_route_along_[001]": {"highest_hop": 3, "migration_barrier_eV": {"r²SCAN": 3.78, "PBEsol": 3.56, "RPBE": 3.32}}, "lowest_route_along_[1-30]": {"hops_in_a_repeat": 25, "repeat_A": {"[001]": 0.0, "[1-30]": 8.4}, "highest_hop": 6, "migration_barrier_eV": {"r²SCAN": 5.04, "PBEsol": 4.46, "RPBE": 4.28}}}], "result": {"in the perfect crystal": {"migration_barrier_eV": {"r²SCAN": 2.68, "PBEsol": 2.51, "RPBE": 2.15}}, "along [001]": {"migration_barrier_eV": {"r²SCAN": 3.78, "PBEsol": 3.56, "RPBE": 3.32}}, "along [1-30]": {"migration_barrier_eV": {"r²SCAN": 5.04, "PBEsol": 4.46, "RPBE": 4.28}}, "segregation_energy_eV_negative_if_bound": {"r²SCAN": -2.56, "PBEsol": -2.16, "RPBE": -2.2}, "easiest_top_over_the_lowest_state_in_the_perfect_crystal_eV": {"r²SCAN": 1.22, "PBEsol": 1.4, "RPBE": 1.12}, "easiest_direction_less_the_perfect_crystal_eV": {"r²SCAN": 1.1, "PBEsol": 1.06, "RPBE": 1.17}, "agreement": "The methods agree on the sign. In r²SCAN, PBEsol and RPBE the migration barrier is higher along the boundary. They span 0.11 eV, or 9% of the largest.", "with_the_segregation_energy_counted": {"about": "That difference plus the segregation energy is the change in the activation energy of the flux that this defect carries, while it's dilute and in equilibrium with the perfect crystal. A strongly bound one soon fills its sites, and then gains less. Another defect may carry more.", "easiest_direction_less_the_perfect_crystal_eV": {"r²SCAN": -1.46, "PBEsol": -1.1, "RPBE": -1.03}, "agreement": "The methods agree on the sign. In r²SCAN, PBEsol and RPBE that flux has a lower activation energy along the boundary. They span 0.43 eV, or 29% of the largest."}, "log10_rates": {"about": "The common logarithm of (kT/h) exp(−E/kT), per second, with that migration barrier as E. The prefactor is assumed, and entropies and correlation are left out, so it may be off by a few powers of ten. It's for a defect that is already there.", "at_100_C": {"easiest direction": {"r²SCAN": -38.2, "PBEsol": -35.2, "RPBE": -31.9, "spread": 6.3}, "perfect crystal": {"r²SCAN": -23.3, "PBEsol": -21.0, "RPBE": -16.1, "spread": 7.2}}, "at_400_C": {"easiest direction": {"r²SCAN": -15.2, "PBEsol": -13.5, "RPBE": -11.7, "spread": 3.5}, "perfect crystal": {"r²SCAN": -6.9, "PBEsol": -5.6, "RPBE": -2.9, "spread": 4.0}}}}, "structures": {"of": "Cu in place of Co, with one Co vacancy, at the boundary, relaxed in r²SCAN", "cell_A": [[10.6311, 0.0, 0.0], [0.0, 8.4046, 0.0], [0.0, 0.0, 24.8159]], "boundary_at_z_A": 12.41, "symbols": "Si Si Si Si Si Si Si Si Si Si Si Si Si Si Si Si Si Si Si Si Co Co Co Co Co Co Co Co Co Co Si Si Si Si Si Si Si Si Si Si Si Si Si Si Si Si Si Si Si Si Si Si Si Si Si Si Si Si Si Si Si Si Si Si Si Si Si Si Si Si Si Si Si Si Si Si Si Si Si Si Si Si Si Si Si Si Si Si Si Si Si Si Si Si Si Si Si Si Si Si Si Si Si Si Si Si Si Si Si Si Si Si Si Si Si Si Si Si Si Si Si Si Si Si Si Si Co Co Co Co Co Co Co Co Co Co Co Co Co Co Co Co Co Co Co Co Co Co Co Co Co Co Co Co Co Co Co Co Co Co Co Co Co Co Co Co Co Co Co Co Co Co Cu", "lowest_form_A": [[3.66, 7.07, 0.01], [0.06, 6.96, 0.96], [9.3, 2.71, 1.14], [1.3, 2.67, 1.15], [3.94, 2.69, 1.15], [6.72, 2.5, 1.17], [1.42, 0.26, 1.95], [9.24, 0.24, 1.96], [4.04, 0.05, 1.97], [6.64, 0.03, 1.98], [1.36, 8.12, 22.98], [9.35, 8.11, 22.99], [9.25, 2.19, 23.51], [1.4, 2.17, 23.52], [6.73, 2.35, 23.58], [3.94, 2.54, 23.59], [6.38, 4.64, 24.62], [8.87, 5.31, 24.75], [1.8, 5.15, 24.79], [7.25, 7.15, 24.79], [2.72, 0.79, 0.03], [8.02, 0.85, 0.06], [5.47, 6.51, 1.22], [7.83, 4.4, 1.83], [2.63, 4.32, 1.97], [8.08, 4.06, 22.85], [5.45, 6.57, 23.54], [0.08, 6.29, 23.7], [10.61, 3.74, 24.37], [4.04, 4.79, 24.64], [9.26, 6.02, 2.78], [1.37, 6.02, 2.82], [3.98, 5.98, 2.88], [6.69, 6.03, 3.01], [9.26, 3.56, 3.62], [6.62, 3.51, 3.66], [1.34, 3.53, 3.67], [3.99, 3.5, 3.67], [1.33, 1.03, 4.5], [4.0, 1.02, 4.5], [6.64, 1.02, 4.5], [9.32, 1.04, 4.53], [1.33, 6.92, 5.33], [4.0, 6.92, 5.34], [9.34, 6.93, 5.36], [6.64, 6.93, 5.38], [1.36, 4.43, 6.15], [9.29, 4.42, 6.15], [3.97, 4.39, 6.22], [6.67, 4.41, 6.22], [9.31, 1.9, 7.04], [1.36, 1.88, 7.08], [3.99, 1.89, 7.09], [6.66, 1.89, 7.06], [1.36, 7.81, 7.92], [9.33, 7.8, 7.9], [4.01, 7.8, 7.92], [6.64, 7.81, 7.92], [9.35, 5.31, 8.67], [1.34, 5.29, 8.66], [6.64, 5.31, 8.69], [4.02, 5.31, 8.68], [9.3, 2.81, 9.46], [4.04, 2.75, 9.6], [1.35, 2.79, 9.5], [6.67, 2.78, 9.56], [4.0, 0.3, 10.61], [6.71, 0.31, 10.59], [9.35, 0.28, 10.4], [1.4, 0.33, 10.64], [1.41, 6.13, 11.15], [9.29, 6.18, 11.14], [3.95, 6.15, 11.18], [6.73, 6.18, 11.17], [3.92, 3.68, 12.1], [1.41, 3.67, 12.06], [9.29, 3.78, 12.07], [4.92, 1.43, 13.37], [6.82, 3.62, 12.11], [9.32, 1.23, 12.7], [1.34, 5.73, 13.54], [9.28, 5.77, 13.55], [6.66, 5.72, 13.52], [3.93, 5.7, 13.56], [9.29, 8.13, 14.47], [1.42, 8.14, 14.48], [6.64, 8.05, 14.38], [3.88, 8.08, 14.46], [1.38, 2.23, 15.22], [9.25, 2.31, 15.18], [6.61, 2.46, 15.31], [3.88, 2.33, 15.32], [1.34, 4.79, 16.01], [3.92, 4.8, 16.02], [9.27, 4.82, 16.01], [6.66, 4.83, 16.04], [9.28, 7.35, 16.91], [6.61, 7.36, 16.9], [4.03, 7.3, 16.96], [1.3, 7.32, 16.94], [9.26, 1.48, 17.71], [6.62, 1.48, 17.74], [1.31, 1.47, 17.76], [4.0, 1.48, 17.8], [9.3, 3.98, 18.51], [1.3, 3.98, 18.53], [6.61, 4.02, 18.59], [3.98, 4.01, 18.62], [1.33, 6.53, 19.42], [9.28, 6.53, 19.42], [6.66, 6.53, 19.45], [3.96, 6.52, 19.46], [9.3, 0.66, 20.23], [1.32, 0.62, 20.24], [6.63, 0.68, 20.29], [4.0, 0.68, 20.3], [1.27, 3.14, 21.07], [9.31, 3.14, 21.08], [3.91, 3.21, 21.11], [6.69, 3.22, 21.11], [1.3, 5.72, 21.84], [6.72, 5.68, 21.89], [9.34, 5.71, 21.91], [3.96, 5.64, 22.06], [6.66, 8.31, 22.75], [4.02, 8.3, 22.77], [5.32, 1.78, 2.72], [10.61, 1.86, 2.81], [2.66, 7.74, 3.64], [8.01, 7.75, 3.68], [10.61, 5.23, 4.45], [5.31, 5.18, 4.56], [7.97, 2.71, 5.33], [2.67, 2.69, 5.36], [10.66, 0.21, 6.21], [5.32, 0.21, 6.2], [2.68, 6.14, 7.02], [7.99, 6.13, 7.04], [0.02, 3.62, 7.81], [5.33, 3.6, 7.9], [2.69, 1.05, 8.85], [7.98, 1.05, 8.78], [0.06, 7.01, 9.65], [5.34, 7.02, 9.68], [8.0, 4.49, 10.34], [2.69, 4.45, 10.33], [5.37, 2.08, 11.37], [10.58, 2.14, 11.19], [8.07, 7.62, 12.5], [2.63, 7.5, 12.55], [7.17, 1.56, 13.4], [2.59, 3.88, 14.12], [8.02, 3.94, 14.14], [5.3, 6.44, 15.15], [0.01, 6.51, 15.17], [7.91, 0.66, 15.96], [2.68, 0.57, 16.18], [-0.01, 3.11, 16.78], [5.28, 3.18, 16.89], [2.65, 5.65, 17.71], [7.96, 5.68, 17.7], [-0.04, 8.21, 18.55], [5.33, 8.2, 18.62], [7.96, 2.34, 19.41], [2.64, 2.33, 19.43], [10.6, 4.83, 20.19], [5.3, 4.85, 20.32], [8.02, 7.44, 21.15], [2.66, 7.41, 21.16], [10.62, 1.36, 21.96], [5.31, 1.61, 22.04], [2.45, 4.04, 22.77], [11.96, 1.41, 12.96]], "top_of_the_easiest_route_A": [[3.66, 7.07, 0.01], [0.06, 6.96, 0.96], [9.3, 2.71, 1.14], [1.3, 2.67, 1.15], [3.94, 2.69, 1.15], [6.72, 2.5, 1.17], [1.42, 0.26, 1.95], [9.24, 0.24, 1.96], [4.04, 0.05, 1.97], [6.64, 0.03, 1.98], [1.36, 8.12, 22.98], [9.35, 8.11, 22.99], [9.25, 2.19, 23.51], [1.4, 2.17, 23.52], [6.73, 2.35, 23.58], [3.94, 2.54, 23.59], [6.38, 4.64, 24.62], [8.87, 5.31, 24.75], [1.8, 5.15, 24.79], [7.25, 7.15, 24.79], [2.72, 0.79, 0.03], [8.02, 0.85, 0.06], [5.47, 6.51, 1.22], [7.83, 4.4, 1.83], [2.63, 4.32, 1.97], [8.08, 4.06, 22.85], [5.45, 6.57, 23.54], [0.08, 6.29, 23.7], [10.61, 3.74, 24.37], [4.04, 4.79, 24.64], [9.26, 6.01, 2.78], [1.36, 6.0, 2.82], [3.97, 5.98, 2.87], [6.68, 6.02, 3.0], [9.24, 3.54, 3.62], [6.61, 3.49, 3.65], [1.33, 3.52, 3.66], [3.99, 3.48, 3.66], [1.32, 1.0, 4.49], [3.99, 1.0, 4.49], [6.63, 1.0, 4.49], [9.31, 1.02, 4.51], [1.32, 6.89, 5.32], [3.98, 6.89, 5.34], [9.31, 6.9, 5.35], [6.63, 6.9, 5.36], [1.32, 4.39, 6.14], [9.28, 4.38, 6.15], [3.96, 4.36, 6.2], [6.65, 4.36, 6.21], [9.29, 1.86, 7.03], [1.32, 1.86, 7.03], [3.97, 1.85, 7.06], [6.64, 1.85, 7.06], [1.33, 7.76, 7.84], [9.28, 7.77, 7.84], [3.99, 7.74, 7.86], [6.63, 7.75, 7.88], [9.34, 5.29, 8.66], [1.29, 5.27, 8.68], [6.67, 5.21, 8.68], [3.94, 5.21, 8.69], [9.3, 2.7, 9.49], [3.93, 2.74, 9.52], [1.3, 2.73, 9.53], [6.66, 2.75, 9.57], [3.97, 0.17, 10.36], [6.66, 0.16, 10.43], [9.27, 0.3, 10.58], [1.31, 0.33, 10.55], [1.39, 6.28, 11.09], [9.27, 6.22, 11.14], [3.91, 6.14, 11.06], [6.71, 6.05, 11.17], [4.09, 3.67, 12.07], [1.72, 3.01, 12.48], [8.96, 3.36, 12.27], [3.67, 1.28, 12.59], [6.66, 1.25, 12.7], [10.53, 1.35, 13.34], [1.45, 5.72, 13.58], [9.41, 5.67, 13.56], [6.76, 5.73, 13.56], [4.03, 6.04, 13.35], [9.26, 8.06, 14.43], [1.35, 8.15, 14.36], [6.74, 8.16, 14.48], [3.91, 8.22, 14.44], [1.4, 2.38, 15.11], [9.32, 2.33, 15.22], [6.78, 2.28, 15.18], [3.95, 2.13, 15.18], [1.42, 4.88, 16.13], [4.03, 5.02, 16.32], [9.31, 4.83, 16.06], [6.72, 4.86, 16.03], [9.36, 7.33, 16.95], [6.64, 7.36, 16.95], [3.98, 7.42, 16.98], [1.32, 7.38, 16.97], [9.34, 1.52, 17.74], [6.65, 1.52, 17.72], [1.34, 1.48, 17.77], [3.98, 1.52, 17.74], [9.34, 4.0, 18.53], [1.34, 4.02, 18.6], [6.61, 4.01, 18.52], [4.02, 3.99, 18.6], [1.34, 6.56, 19.48], [9.29, 6.55, 19.44], [6.67, 6.56, 19.46], [4.0, 6.58, 19.51], [9.29, 0.69, 20.24], [1.37, 0.65, 20.27], [6.64, 0.71, 20.28], [4.02, 0.69, 20.31], [1.29, 3.14, 21.07], [9.32, 3.15, 21.08], [3.93, 3.23, 21.11], [6.71, 3.23, 21.11], [1.32, 5.73, 21.86], [6.71, 5.68, 21.88], [9.32, 5.72, 21.92], [3.99, 5.64, 22.04], [6.66, 8.32, 22.76], [4.04, 8.32, 22.8], [5.31, 1.78, 2.72], [10.61, 1.86, 2.8], [2.65, 7.73, 3.63], [8.0, 7.74, 3.67], [10.6, 5.21, 4.44], [5.3, 5.17, 4.56], [7.95, 2.68, 5.32], [2.66, 2.67, 5.34], [10.63, 0.18, 6.17], [5.3, 0.18, 6.18], [2.64, 6.06, 7.03], [7.97, 6.07, 7.02], [-0.0, 3.58, 7.83], [5.3, 3.55, 7.9], [2.62, 1.0, 8.75], [7.98, 1.0, 8.77], [-0.01, 7.07, 9.57], [5.33, 6.88, 9.58], [8.1, 4.43, 10.33], [2.56, 4.4, 10.46], [5.25, 1.87, 11.16], [10.59, 2.08, 11.3], [0.21, 4.67, 12.05], [7.96, 7.63, 12.49], [2.65, 7.63, 12.46], [4.1, 4.16, 14.38], [8.04, 3.99, 14.31], [5.3, 6.54, 15.13], [0.08, 6.47, 15.23], [8.03, 0.6, 16.1], [2.59, 0.64, 16.07], [0.1, 3.17, 16.81], [5.3, 3.16, 16.66], [2.67, 5.73, 17.83], [7.97, 5.68, 17.74], [0.0, 8.23, 18.62], [5.33, 8.26, 18.6], [7.97, 2.38, 19.4], [2.68, 2.34, 19.43], [10.61, 4.85, 20.23], [5.33, 4.84, 20.27], [8.01, 7.46, 21.17], [2.68, 7.43, 21.2], [10.62, 1.36, 21.96], [5.32, 1.62, 22.03], [2.47, 4.04, 22.77], [6.58, 3.66, 12.25]]}, "notes_on_the_results": {"doubts": ["For Cu in place of Co, with one Co vacancy, at the boundary: its lowest form has an atom on another element's site, and might come apart. Such forms weren't sought systematically, so other cells may have one that was missed. In r²SCAN, at the relaxations' settings, it lies 0.59 eV under the lowest relaxed form with none, from which its barriers would be that much lower. The relaxed hops of its routes don't pass that form, so its barriers assume equilibrium between the forms, and leaving it may take more.", "For Cu in place of Co, with one Co vacancy, at the boundary: its route along [001] passes a form with an atom on another element's site, and such routes weren't sought systematically.", "For Cu in place of Co, with one Co vacancy, at the boundary: its route along [1-30] passes a form with an atom on another element's site, and such routes weren't sought systematically.", "For Cu in place of Co, with one Co vacancy, in the perfect crystal: its route in any direction passes a form with an atom on another element's site, and such routes weren't sought systematically."]}, "run_times": ["search for forms and paths on the learned potential PET-MAD, 4 runs (95 to 173 atoms): 32 to 17,158 s each on 16 vCPUs (AMD EPYC).", "r²SCAN relaxations of forms, paths and saddles in the DFT code, 30 runs (95 to 173 atoms): 10 to 205 s each on one H100.", "force constants on the learned potential PET-MAD, from which DFT's optimiser starts, 24 runs (95 to 173 atoms): 31 to 521 s each on 8 vCPUs (AMD EPYC, AMD EPYC 9755, Intel Xeon).", "search for forms and paths on the learned potential PET-MAD, 22 runs (95 to 173 atoms): 3 to 3,435 s each on 8 vCPUs (AMD EPYC, Intel Xeon).", "r²SCAN single point, with a search for lower electronic states, in the DFT code, 15 runs (173 atoms): 45 to 76 s each on one H100.", "PBEsol stresses of the perfect crystal, for its lattice, in the DFT code (3 atoms): 6 s on 16 vCPUs (AMD EPYC).", "PBEsol single point, with a search for lower electronic states, in the DFT code, 5 runs (173 atoms): 21 to 26 s each on one H100.", "RPBE stresses of the perfect crystal, for its lattice, in the DFT code (3 atoms): 6 s on 16 vCPUs (AMD EPYC).", "RPBE single point, with a search for lower electronic states, in the DFT code, 5 runs (173 atoms): 22 to 29 s each on one H100.", "r²SCAN single point, with a search for lower electronic states, in the DFT code (174 atoms): 42 s on one H200.", "PBEsol single point, with a search for lower electronic states, in the DFT code (174 atoms): 25 s on one H200.", "RPBE single point, with a search for lower electronic states, in the DFT code (174 atoms): 19 s on one H200.", "r²SCAN relaxations of forms, paths and saddles in the DFT code, 10 runs (95 atoms): 182 to 698 s each on 8 vCPUs (AMD EPYC, AMD EPYC 9755, Intel Xeon).", "r²SCAN single point, with a search for lower electronic states, in the DFT code, 7 runs (95 to 96 atoms): 340 to 1,248 s each on 8 vCPUs (AMD EPYC, AMD EPYC 9755, Intel Xeon).", "PBEsol single point, with a search for lower electronic states, in the DFT code, 4 runs (95 to 96 atoms): 147 to 540 s each on 8 vCPUs (AMD EPYC, AMD EPYC 9755, Intel Xeon).", "RPBE single point, with a search for lower electronic states, in the DFT code, 4 runs (95 to 96 atoms): 137 to 579 s each on 8 vCPUs (AMD EPYC, AMD EPYC 9755, Intel Xeon)."]}